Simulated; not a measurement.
{"material": "amorphous Mg₄₀B₂₁Ti₂₁Zr₁₈", "nominal_atomic_percent": {"B": 21.0, "Mg": 40.0, "Ti": 21.0, "Zr": 18.0}, "how_its_cells_were_made": "The learned potential PET-MAD-S 1.6 cooled 6 melts of about 99 atoms (starting temperature 3000 to 3700 K) at 82 to 100 K/ps, with its pressure corrected to DFT's, to 45% of their starting temperature, and then to 300 K in a few ps. VASP, in r²SCAN at one k-point, without spin, then relaxed each glass's atoms and volume at 0 K. So fast a quench leaves more disorder than a real glass has, and the composition may really crystallise or unmix.", "caution": "Some of these results are doubtful; see the notes after them.", "cell": "Number 1 of 6. One cell's values scatter about the glass's.", "atoms_in_the_cell": {"B": 20, "Mg": 38, "Ti": 20, "Zr": 17}, "structure": {"method": "A learned potential's quench, relaxed in r²SCAN by VASP.", "cubic_cell_side_angstrom": 11.958, "positions_angstrom": {"B": [[3.98, 10.16, 0.37], [1.54, 2.02, 5.33], [1.79, 0.55, 2.41], [1.97, 10.78, 2.42], [10.88, 5.65, 6.63], [11.33, 3.46, 2.11], [10.87, 1.86, 1.61], [1.37, 9.9, 10.66], [7.21, 9.95, 10.81], [11.95, 10.53, 11.42], [3.37, 9.93, 1.96], [9.74, 2.23, 6.88], [3.02, 9.92, 10.92], [10.22, 2.57, 5.26], [0.61, 5.59, 6.17], [0.99, 3.97, 2.74], [9.24, 1.52, 10.64], [1.17, 6.57, 4.82], [0.76, 1.69, 8.33], [5.04, 3.57, 4.23]], "Mg": [[5.19, 2.39, 9.05], [4.46, 7.77, 1.27], [4.23, 3.0, 0.23], [0.05, 5.41, 0.88], [7.09, 2.26, 11.46], [9.35, 6.1, 1.97], [3.6, 11.1, 8.88], [7.81, 9.62, 5.61], [2.68, 5.76, 11.51], [10.38, 8.82, 0.43], [7.32, 9.3, 8.5], [10.06, 4.22, 8.78], [5.28, 4.17, 6.62], [0.4, 5.98, 8.6], [6.92, 7.54, 2.86], [10.06, 6.21, 10.88], [1.6, 9.95, 6.99], [5.87, 11.78, 6.91], [7.03, 11.91, 3.58], [4.51, 8.96, 6.9], [8.95, 9.61, 2.81], [6.81, 11.89, 9.65], [2.4, 1.65, 10.11], [8.85, 0.56, 1.06], [4.61, 6.69, 4.57], [4.7, 0.29, 11.41], [5.04, 6.66, 9.06], [2.87, 4.4, 8.53], [11.33, 10.06, 4.78], [11.59, 7.73, 3.01], [7.4, 4.98, 9.54], [6.83, 6.71, 6.54], [0.37, 3.51, 10.19], [4.72, 1.3, 4.83], [4.58, 4.91, 2.35], [9.71, 0.34, 4.33], [7.08, 4.8, 0.87], [5.06, 9.87, 4.01]], "Ti": [[10.33, 10.13, 7.48], [0.57, 11.5, 9.19], [0.03, 3.37, 6.74], [6.16, 2.46, 2.55], [5.06, 9.21, 10.58], [1.97, 11.51, 0.24], [2.88, 2.51, 3.24], [2.01, 6.05, 2.79], [8.98, 4.4, 6.24], [8.1, 2.2, 8.54], [2.54, 6.75, 6.64], [11.71, 0.77, 6.4], [8.86, 0.01, 7.21], [11.9, 7.72, 6.47], [9.92, 3.25, 11.95], [4.02, 0.11, 2.2], [10.57, 1.36, 8.85], [0.05, 2.06, 3.73], [7.0, 4.72, 4.1], [11.33, 0.9, 11.44]], "Zr": [[1.61, 8.69, 0.77], [1.22, 2.42, 0.94], [9.47, 7.15, 7.99], [9.12, 3.01, 3.02], [6.36, 10.28, 1.02], [11.27, 4.93, 4.21], [2.77, 1.57, 7.17], [2.1, 11.79, 4.65], [9.5, 10.86, 10.25], [2.45, 4.31, 5.09], [7.51, 2.24, 5.57], [11.64, 11.38, 1.98], [7.5, 7.8, 11.45], [11.57, 8.72, 9.54], [2.26, 8.68, 3.96], [9.34, 7.05, 5.03], [2.46, 8.18, 9.37]]}}, "density": {"method": "The volume that VASP's r²SCAN gave after the learned potential's quench.", "known_error": "Against 31 measured amorphous metals it was 3% high on average, and its root-mean-square error in a change was 9%.", "g_per_cm3": 3.54}, "resistivity": {"method": "Calculated by the Kubo–Greenwood formula, in r²SCAN without spin, by our plane-wave PAW DFT code, at 500 eV on a shifted 3×3×3 mesh. The formula's delta function is broadened to a half-width of 0.1 eV at 1/e of its height. The conductivity is averaged over the axes. The structure is VASP's relaxed one, with no thermal motion, so the temperature enters only by the Fermi function. Spin–orbit coupling, localisation beyond the cell, and a real sample's impurities, voids and surfaces are left out.", "known_error": "It narrowly missed our bar on 93 measured amorphous metals with under 40% of Mn, Fe and Co. It was about 10% low on average, and the root-mean-square error of the logarithm was 26% (32% among films), against 53% for one constant. By a split made afterwards, the 71 that are based on transition metals give 21% against 28%, with 83% of clearly different pairs in the right order, where our bar is 85%. All ten that measure over 300 µΩ cm came out at 0.4 to 0.7 of that. Only one of the 93 held nitrogen, and none was a boride or phosphide of an early transition metal.", "at_300_k_microohm_cm": 204.0, "at_other_broadenings_microohm_cm": {"0.05 eV": 206.0, "0.2 eV": 201.0, "0.4 eV": 191.0}, "notes_on_the_results": {"cautions": ["The ten checked alloys that were calculated at over 200 µΩ cm came out at 0.5 to 1.4 of their measured values, and mostly too low."]}}, "density_of_states": {"method": "Our sums over the same levels, in r²SCAN without spin, by our plane-wave PAW DFT code, each broadened by exp(−x²/s²) with s = 0.15 eV, and counting both spins.", "known_error": "It wasn't checked against measurements. A measured Sommerfeld coefficient is larger than the bare one, by the electrons' coupling to vibrations and spins.", "at_the_fermi_level_per_ev_and_atom": 0.65}, "notes_on_the_results": {"caution": ["Some or all of this alloy's cells have partly unmixed, into domains about as wide as a cell. So the values can depend on the cell's size, and needn't be a uniform glass's."]}, "run_times": ["r²SCAN ground state and Kubo–Greenwood sums in our DFT code (95 atoms): 182 s on 16 vCPUs (AMD EPYC)."]}